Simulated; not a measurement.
{"material": "amorphous As₁₃Se₈₇", "family": "infrared chalcogenide glasses", "design": {"base": "Se", "second": "As", "second_percent": 13, "third": null, "third_percent": 0, "fourth": null, "fourth_percent": 0}, "nominal_atomic_percent": {"As": 13.0, "Se": 87.0}, "method": "One cell of this glass, which learned potentials quenched from the melt and DFT then relaxed. One cell's values scatter about the glass's. The melts were cooled under a load, which was chosen to bring six trial glasses near their measured densities. So fast a quench leaves more disorder than a real glass has, and the composition may really crystallise or unmix. VASP then calculated the cells in r²SCAN+rVV10 at one k-point, without spin. A cell counts as relaxed if no force is over 0.15 eV/Å. A learned potential proposes how the ions follow a strain or a field, and directions in which it slides are pinned. That can leave one cell's modulus a fifth too high. The moduli are Voigt's averages, an upper bound. Neighbours are counted within 0.4 Å of the sum of their covalent radii but not across four-membered rings, and their means are over the atoms. The mean bond length averages each kind of bond's median. The formation energy is from the elements' crystals and molecules, whose runs had their own cutoff and k-meshes, with no correction. The electrons' responses are plain r²SCAN's. The spectrum is of independent electrons on a finer mesh, with the empty bands raised by HSE06's shift. Tauc's line is fitted where α is 100,000 to 400,000 per cm. The index is at 1550 nm, from that spectrum alone. The index leaves out the defects' absorption, below the Tauc gap or under 0.25 eV in r²SCAN. A nearly gapless cell's index can be a fifth from the others'.", "check_against_measurements": {"summary": "Against measurements on chalcogenide films and glasses, this method's mean error, and its root-mean-square error in a change, were: density 3% low and 4% (32 cases, and 1 with no value); Young's modulus 14% low and 20% (32 cases); index 7% high and 11% (18 cases); dielectric constant κ 4% high and 24% (8 cases, and 2 with no value); Tauc gap 22% low and 29% (27 cases). Over amorphous materials of all sorts, they were 1% high and 2% for 50 bond lengths, and 1% high and 13% for 53 coordination numbers. Between like materials the Tauc gap did no better than predicting no change. There were too few cases to judge dielectric constant κ. No formation energy or thermal conductivity was compared.", "properties": {"density": {"bar": "met", "least_change_taken_as_resolved": "10%"}, "Young's modulus": {"bar": "missed, with an error in a change of 20%, against a bar of 13% and 44% for predicting no change", "least_change_taken_as_resolved": "22%"}, "refractive index": {"bar": "missed, with an error in a change of 11%, against a bar of 3.5% and 22% for predicting no change", "least_change_taken_as_resolved": "13%"}, "mean bond length": {"bar": "missed, with an error in a change of 2.7% among films, against a bar of 2% and 22% for predicting no change", "least_change_taken_as_resolved": "4%"}, "mean coordination number": {"bar": "missed, with an error in a change of 13% (15% among films), against a bar of 10% and 69% for predicting no change", "least_change_taken_as_resolved": "17%"}}, "failed": {"Tauc gap, between like materials": "an error in a change of 29%, against a bar of 9% and 24% for predicting no change"}}, "atoms_in_the_cell": {"As": 12, "Se": 85}, "density_g_per_cm3": 4.326, "youngs_modulus_gpa": 14.311, "mean_coordination": 2.144, "mean_bond_length_angstrom": 2.383, "formation_energy_ev_per_atom": 0.062, "static_dielectric_constant": 12.254, "refractive_index": 2.838, "tauc_gap_ev": 1.319, "bulk_modulus_gpa": 12.936, "shear_modulus_gpa": 5.439, "electronic_dielectric_constant": 7.772, "hse06_gap_between_levels_at_gamma_ev": 1.413, "failures": [], "structure_from_the_learned_potential": {"cubic_cell_side_angstrom": 14.351, "positions_angstrom": {"As": [[9.699, 2.532, 11.526], [7.863, 10.598, 1.163], [7.935, 4.359, 1.855], [12.086, 0.604, 7.021], [12.805, 4.476, 4.761], [12.628, 8.176, 13.929], [12.796, 12.685, 1.689], [2.456, 8.359, 7.884], [1.765, 3.763, 12.43], [5.365, 4.594, 11.494], [10.433, 7.43, 3.914], [11.399, 6.541, 7.054]], "Se": [[6.805, 9.143, 13.874], [14.054, 7.347, 3.366], [2.502, 10.379, 6.462], [8.842, 7.623, 2.154], [6.15, 9.351, 4.419], [12.159, 0.588, 4.544], [1.857, 4.576, 5.434], [2.745, 2.387, 9.16], [7.606, 12.453, 13.965], [4.607, 9.571, 0.254], [13.983, 11.369, 11.316], [5.321, 5.998, 8.072], [12.682, 12.703, 7.609], [8.34, 14.166, 1.022], [10.056, 7.69, 8.672], [4.347, 9.178, 9.155], [6.824, 6.479, 10.962], [11.261, 9.662, 12.552], [6.654, 2.873, 9.019], [13.316, 9.557, 7.013], [10.373, 5.805, 11.746], [1.352, 4.218, 8.672], [1.759, 0.9, 10.738], [5.002, 3.656, 3.971], [13.904, 3.356, 13.306], [9.654, 9.268, 5.348], [5.157, 3.695, 7.405], [3.779, 9.271, 11.435], [11.508, 6.022, 13.745], [5.93, 13.138, 9.59], [12.945, 3.583, 11.154], [12.457, 9.722, 10.481], [14.28, 7.507, 10.523], [2.249, 12.509, 13.155], [0.565, 1.501, 1.781], [6.42, 1.201, 12.145], [11.798, 4.315, 7.874], [3.839, 9.134, 3.734], [12.099, 4.229, 2.487], [0.562, 13.385, 8.266], [9.652, 12.262, 7.251], [2.836, 0.922, 2.03], [0.372, 7.988, 12.827], [9.086, 2.564, 3.091], [0.208, 2.849, 5.108], [12.191, 8.79, 2.942], [4.114, 11.534, 12.164], [2.799, 0.674, 5.652], [7.619, 2.032, 4.843], [6.218, 0.348, 3.958], [3.59, 13.539, 7.188], [5.931, 14.08, 7.448], [10.128, 9.94, 0.948], [14.313, 10.808, 1.306], [0.49, 9.933, 5.309], [4.16, 7.857, 1.827], [1.127, 11.51, 9.568], [7.01, 11.063, 9.375], [13.638, 7.251, 7.544], [4.346, 6.074, 13.136], [7.525, 5.985, 3.503], [13.506, 13.072, 3.939], [3.997, 7.084, 6.478], [2.119, 11.65, 1.038], [8.787, 3.524, 8.497], [6.343, 11.359, 5.535], [1.966, 6.113, 9.935], [9.307, 11.513, 9.454], [10.9, 3.437, 5.84], [11.793, 1.596, 10.722], [8.559, 0.457, 11.321], [13.956, 14.344, 0.291], [8.453, 8.089, 6.969], [2.928, 13.646, 3.662], [7.504, 12.744, 3.957], [8.337, 6.688, 12.71], [2.836, 1.638, 12.711], [2.956, 4.846, 3.408], [10.349, 2.533, 13.96], [13.876, 5.678, 1.747], [10.531, 0.316, 0.298], [6.815, 3.344, 12.99], [2.802, 4.752, 14.345], [9.729, 0.26, 7.484], [5.74, 3.334, 1.776]]}}, "structure_relaxed_by_dft": {"cubic_cell_side_angstrom": 14.296, "positions_angstrom": {"As": [[10.282, 2.64, 11.617], [7.484, 10.657, 0.976], [8.284, 4.477, 2.344], [11.915, 0.378, 6.924], [12.66, 4.31, 4.862], [12.467, 8.009, 13.957], [12.822, 12.342, 1.834], [2.472, 8.355, 7.821], [1.878, 3.759, 12.482], [5.624, 4.586, 11.383], [10.102, 7.306, 3.804], [11.266, 6.485, 6.843]], "Se": [[6.577, 9.031, 13.749], [13.865, 7.221, 3.365], [2.447, 10.333, 6.432], [8.833, 7.78, 1.821], [5.987, 9.229, 4.462], [12.172, 0.434, 4.452], [1.811, 4.487, 5.355], [2.308, 2.296, 8.811], [7.671, 12.496, 13.72], [4.414, 9.414, 0.309], [14.063, 11.317, 11.406], [4.368, 5.318, 8.261], [12.562, 12.473, 7.645], [8.381, 14.018, 1.097], [10.185, 8.029, 8.34], [4.361, 9.138, 9.124], [6.796, 6.443, 10.184], [11.27, 9.742, 12.681], [7.225, 3.107, 8.545], [13.182, 9.456, 6.937], [10.563, 6.544, 11.138], [0.797, 4.07, 8.515], [1.69, 0.853, 10.589], [4.807, 3.49, 3.789], [14.05, 3.241, 13.523], [9.284, 9.243, 5.07], [5.766, 3.936, 6.876], [3.655, 9.252, 11.355], [11.242, 6.014, 13.296], [5.989, 13.543, 9.822], [13.206, 3.607, 11.346], [12.357, 9.82, 10.579], [14.107, 7.378, 10.475], [2.24, 12.486, 13.133], [0.515, 1.248, 1.887], [7.028, 1.618, 12.525], [11.216, 4.3, 7.984], [3.66, 8.908, 3.819], [11.852, 4.122, 2.608], [0.47, 13.229, 8.234], [9.502, 11.807, 7.402], [2.808, 0.803, 2.082], [0.264, 7.811, 12.78], [9.158, 2.31, 3.332], [0.181, 2.717, 5.043], [12.226, 8.88, 3.082], [4.106, 11.468, 12.164], [2.756, 0.535, 5.657], [7.558, 1.875, 4.99], [6.07, 0.324, 3.993], [3.661, 13.537, 7.291], [5.995, 14.202, 7.593], [9.792, 9.834, 1.101], [0.109, 10.499, 1.468], [0.431, 9.821, 5.243], [4.036, 7.664, 1.881], [1.131, 11.387, 9.541], [6.872, 11.352, 9.835], [13.516, 7.123, 7.388], [4.424, 6.147, 12.789], [7.912, 5.777, 4.236], [13.615, 12.905, 4.01], [3.972, 6.931, 6.519], [2.139, 11.57, 1.043], [8.594, 4.929, 8.986], [6.145, 11.194, 5.657], [1.661, 5.873, 9.805], [9.201, 11.542, 9.723], [10.636, 3.291, 5.819], [12.246, 1.532, 10.791], [8.682, 0.966, 10.952], [13.891, 14.033, 0.361], [8.288, 8.243, 6.919], [3.014, 13.432, 3.69], [7.222, 12.572, 4.029], [8.473, 7.56, 11.557], [3.026, 1.652, 12.361], [2.804, 4.782, 3.256], [10.498, 2.448, 14.043], [13.577, 5.563, 1.719], [10.594, 0.218, 0.467], [7.367, 3.896, 12.876], [3.344, 4.598, 14.205], [9.54, 14.116, 7.057], [6.05, 3.656, 1.809]]}}, "run_times": ["melt and quench on a learned NEP in LAMMPS, and an anneal on PET-MAD-S 1.6, 6 runs (97 to 104 atoms): 634 to 1,070 s each on 4 vCPUs (AMD EPYC, Intel Xeon).", "r²SCAN+rVV10 relaxation in VASP, 6 runs (97 to 104 atoms): 883 to 2,355 s each on 16 vCPUs (AMD EPYC, Intel Xeon).", "r²SCAN response to a field in VASP, 4 runs (97 to 104 atoms): 2,349 to 4,725 s each on 16 vCPUs (AMD EPYC, Intel Xeon).", "r²SCAN+rVV10 force constants in VASP, 4 runs (97 to 104 atoms): 482 to 863 s each on 16 vCPUs (AMD EPYC, Intel Xeon).", "r²SCAN+rVV10 elastic constants in VASP, 6 runs (97 to 104 atoms): 989 to 1,861 s each on 16 vCPUs (AMD EPYC, Intel Xeon).", "HSE06 levels in VASP, 4 runs (97 to 104 atoms): 158 to 245 s each on 16 vCPUs (AMD EPYC).", "r²SCAN optical spectrum in VASP, 4 runs (97 to 104 atoms): 459 to 831 s each on 16 vCPUs (AMD EPYC, Intel Xeon)."]}